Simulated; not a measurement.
{"what": "the N 1s, Ga 2p and O 1s XPS lines at a defect", "defect": "a vacancy of O", "passivant": "2 N in place of 2 O beside it", "place": "0.7 Å into the amorphous InGa₃Zn₂O₈ from interface 1, amorphous InGa₃Zn₂O₈ under amorphous HfO₂", "stack": "amorphous HfO₂ on amorphous InGa₃Zn₂O₈", "model": "The clean cell has 260 atoms and is 11.0 × 11.0 Å in the plane. It repeats 14 Å of amorphous InGa₃Zn₂O₈ and 12 Å of amorphous HfO₂, with no vacuum. The periodic stack has 14 Å of amorphous InGa₃Zn₂O₈ and 12 Å of amorphous HfO₂, with two abrupt interfaces and no hydrogen. Both glasses were melted and quenched together, with walls to keep their cations from mixing, on the learned potential NEP89, and then annealed on the learned potential PET-MAD, while a restraint kept the layers from polarising along the normal. This one was chosen from 8 that r²SCAN relaxed, by their energies, gaps, built-in fields and odd coordinations. It was quenched as InGaZnO₄, and Ga then replaced half of the In, evenly in depth and on the sites with fewer neighbours. r²SCAN aged it by keeping whichever of 601 local disturbances lowered it, and relaxed its atoms and its period at a fixed area. The glass rearranged on that replacement, with atoms moving by up to 2.3 Å, so a site may have other neighbours than in the InGaZnO₄ stack. It is one model of many possible local structures.", "method": "XPS binding energies by ΔSCF in VASP 6.6.1, with plane waves to 420 eV and PAW potentials, in the screened hybrid HSE06, the meta-GGA r²SCAN and the GGA PBEsol, each self-consistent. A binding energy is the total energy with one core electron taken from one atom, less the ground state's, with the atoms held. The valence electrons relax about the hole. The hole is spherical and has no spin, and the other core electrons are frozen, so there are no multiplets, spin–orbit splittings, satellites or widths. The structures were relaxed beforehand in our DFT code's HSE06. The runs have the one k-point (¼, ¼, ¼). The electron leaves the cell, and the hole's periodic images are removed by this study's own solution of Komsa and Pasquarello's model, with the layers' calculated optical permittivities. That leaves a lone hole at its nearest interface, with the thick layer on each side going on for ever, and with any layer of under 8.5 Å between them as it is. No layer has free carriers. The defect has the lowest form that a search found near its site, from starts that were built by rule or proposed by learned potentials. It's named as it was built, and its bonds show what it became. Only a few of the added and near atoms have a hole. Most near ones were picked for a bond to an added atom or for the largest change of their potential in our DFT code, so they aren't typical. Each charge has the spin that a search for lower electronic states found in our DFT code, and keeps it with the hole. Of the charges that stayed at the defect, those given are up to three that HSE06 has lowest as the Fermi level crosses the upper half of the gap of amorphous InGa₃Zn₂O₈, with the one at its top, and the neutral one of a bare O vacancy. None under −4 was tried, and those over +4 only for some impurities and added protons. The defect's own images are removed by that model too, with static permittivities, and its cell is lined up with the clean stack at the far atoms. The PAW files are Ga_d, Hf_sv_GW, In_d, N, O and Zn. VASP's warning from BRMIX comes once, as a charged cell's run starts from neutral atoms' densities, and is harmless there. Where mixing didn't settle, a run went on by direct minimisation, and any error from FEXCP is that first try's.", "known_errors": "Against measurements, this study's HSE06 values (r²SCAN's at metals) were off on average by 0.32 eV (28.4%) in 55 shifts of atoms at interfaces or defects (with the right sign in 50 of the 51 of 0.3 eV or more), 0.33 eV (12.1%) in 16 shifts between layers (with the right sign in 16 of the 16 of 0.3 eV or more) and 0.42 eV (42% of a typical shift of 1 eV) in 38 lines counted from another element's or from a metal's Fermi level. Our marks are 25% with nine right signs in ten for each of the first two groups, and 0.5 eV for the third. By those, the first misses. Without GeO₂'s values, whose miss led us to change Ge's PAW file, the first group was 0.29 eV (26.6%) off, and the first misses. 49 more measured values have no calculated one. A measured peak's assignment to a bonding is itself often inferred, and some were measured on another shell, as Ga's and Ge's 3d. Of the shifts in the first two groups, Ga's 6 were 0.39 eV (55%) off, too small; O's 12 were 0.50 eV (32.1%) off. As a test of the frozen core, HSE06's shifts between gas molecules were set against all-electron ΔSCF in PySCF: N 1s was, on average over 5 shifts, 0.07 eV (2%) off; Ga 2p was, on average over 2 shifts, 0.08 eV (5%) too large; O 1s was, on average over 15 shifts, 0.02 eV (1%) off. In r²SCAN, a cell of twice the area moved six shifts in three clean stacks by up to 0.04 eV (4% of a shift of 1 eV), and a 4 × 4 mesh of k-points by up to 0.01. A shift between two layers includes this model's interface dipole. Its error can only be judged from the band offsets, which have the functional's own error too. Over this study's defects the size checks average 0.02, 0.03 and 0.07 eV at charges 0, ±1 and ±2 (about 9, 3 and 6% of the initial-state changes), though far-reaching forms have none. At ±3 and ±4, where few have one, the correction for the defect's images averages 0.4 eV (25%). No higher charge has one, so those are the least sure. ", "notes": ["With the defect in charge +6, the defect has rebonded, and left the site at which it was built; N261 lies 2.9 Å from the site of O130, on which it was put; N262 lies 2.4 Å from the site of O114, on which it was put; 46 bonds beyond the defect's own atoms have formed or broken, so the changes include a rearrangement of the stack. ", "With the defect in charge 0, a neighbouring N has moved into the vacant site; N262 lies 2.4 Å from the site of O114, on which it was put; 17 bonds beyond the defect's own atoms have formed or broken, so the changes include a rearrangement of the stack.", "No value is given where a run didn't converge or gave no result. That is so in HSE06 for N261 in charge +6.", "No value is given where the hole pulls an empty level under the filled ones, and draws electrons into it, which sudden photoemission need not do. That is so in r²SCAN and PBEsol for N261 in charge +6.", "A hole and its periodic images can pull an empty level under the filled ones, and the lowest state then has electrons in that level, which sudden photoemission need not put there. Where that happened or was likely, or the run didn't settle, the value is instead that of the state which direct minimisation reaches from the ground state's orbitals, with no empty bands, of which VASP warns. That is so in r²SCAN and PBEsol for N262 in charge +6."], "conventions": "A shift is positive where the binding energy is higher, and counts from a layer's mean line in the clean stack: Ga 2p and O 1s from that of the amorphous InGa₃Zn₂O₈ and O 1s from that of the amorphous HfO₂. A mean line is that of the layer's regular inner atoms, with their mean initial state and the mean screening of up to three of them. A shift's initial-state part is that of the core's Kohn–Sham level in the ground state, and its final-state part is the rest, which comes from how the hole is screened. Where both layers have an element, each atom's shift counts from the layer in which it lies. No shift between the two layers is given, since this model's interface dipole is probably far from a real stack's. Each binding energy is calculated as a difference from the same line in a gas, and put on an absolute scale by the measured N 1s at 405.56 eV in NH₃ (as given in Huang, J. Chem. Theory Comput., 20, 7990, 2024) and O 1s at 539.9 eV in H₂O (as given in Huang, J. Chem. Theory Comput., 20, 7990, 2024). A shift uses no measured value. The valence edge of amorphous InGa₃Zn₂O₈ is its bulk's, at the layer's middle in the clean stack, in each functional's own bands, and a crystal's includes spin–orbit coupling. Its distance from this cell's last filled level is our DFT code's, with r²SCAN's for PBEsol. A measurement from the Fermi level is higher by that level's height over the edge. An IAO charge is an atom's charge in our DFT code's intrinsic atomic orbitals, in HSE06, without the hole. Atoms keep their numbers in the clean stack. A depth counts from the plane that divides two layers, which an interface's own atoms can lie on either side of. Interface 1 is amorphous InGa₃Zn₂O₈ under amorphous HfO₂. Interface 2 is amorphous InGa₃Zn₂O₈ over amorphous HfO₂. Added atoms follow the last. A change is an atom's binding energy with the defect, less its own in the clean stack. Places in Å count from the defect's centre, with z across the layers. In the model of the images the defect is three Gaussian charges of either sign, at that centre and 4 Å above and below it, which add up to its own and are fitted to the far atoms' levels.", "mean_lines_of_the_clean_stack": [{"line": "Ga 2p", "layer": "amorphous InGa₃Zn₂O₈", "inner_atoms": 17, "of_which_a_hole_counts_in_the_mean": 3, "shift_eV": "the zero", "Ga 2p binding energy from the valence edge of amorphous InGa₃Zn₂O₈, less that of gaseous GaCl₃ from the vacuum, eV": {"HSE06": -11.01, "r²SCAN": -10.26, "PBEsol": -10.03}, "standard_deviation_of_their_initial_state_shifts_in_PBEsol_eV": 0.29, "slope_of_the_layer's_initial_state_shifts_along_z_in_PBEsol_eV_per_nm": 0.4, "part of the line that is screening by the other layers, in the continuum model, eV": -0.01}, {"line": "O 1s", "layer": "amorphous InGa₃Zn₂O₈", "inner_atoms": 45, "of_which_a_hole_counts_in_the_mean": 3, "shift_eV": "the zero", "O 1s binding energy from the valence edge of amorphous InGa₃Zn₂O₈, eV": {"HSE06": 528.02, "r²SCAN": 528.84, "PBEsol": 529.15}, "standard_deviation_of_their_initial_state_shifts_in_PBEsol_eV": 0.37, "slope_of_the_layer's_initial_state_shifts_along_z_in_PBEsol_eV_per_nm": 0.4, "part of the line that is screening by the other layers, in the continuum model, eV": -0.01}, {"line": "O 1s", "layer": "amorphous HfO₂", "inner_atoms": 43, "of_which_a_hole_counts_in_the_mean": 3, "shift_eV": "the zero", "standard_deviation_of_their_initial_state_shifts_in_PBEsol_eV": 0.21, "slope_of_the_layer's_initial_state_shifts_along_z_in_PBEsol_eV_per_nm": 0.06, "part of the line that is screening by the other layers, in the continuum model, eV": 0.01}], "the_same_atoms_in_the_clean_stack": [{"atom": "Ga11", "place": "1.1 Å into the amorphous InGa₃Zn₂O₈ from interface 1", "bonds_angstrom": {"O191": 1.781, "O78": 1.788, "O257": 1.826, "O130": 1.902}, "iao_charge": 1.04, "Ga 2p shift, eV": {"HSE06": -0.74, "r²SCAN": -0.68, "PBEsol": -0.63}, "parts_of_PBEsol's_shift_eV": {"initial_state": -0.58, "final_state": -0.05}}, {"atom": "O104", "place": "2.9 Å into the amorphous InGa₃Zn₂O₈ from interface 1", "bonds_angstrom": {"Ga19": 1.822, "Zn59": 1.905, "In28": 2.036}, "bond_angles_degrees": [99, 113, 131], "iao_charge": -0.95, "O 1s shift, eV": {"HSE06": -0.73, "r²SCAN": -0.7, "PBEsol": -0.63}, "parts_of_PBEsol's_shift_eV": {"initial_state": -0.72, "final_state": 0.09}}], "with_the_defect": [{"charge": "+6", "net_spin_moment_mu_B": 0, "Fermi levels at which our DFT code's HSE06 has it lowest of the charges that stayed at the defect, in eV over the valence edge of amorphous InGa₃Zn₂O₈ where that layer comes nearest, in a gap of 2.86 eV": [0.0], "place": "0.5 Å into the amorphous InGa₃Zn₂O₈ from interface 1", "new_bonds_angstrom": {"Ga11–O95": 1.95, "Ga11–N262": 1.92, "Ga21–O82": 1.92, "In28–O90": 2.18, "Ga33–O104": 1.88, "Ga33–N262": 1.88, "Zn42–O69": 1.91, "Zn51–O85": 2.15, "Zn51–O113": 1.86, "Zn51–O191": 2.13, "Zn51–O227": 2.07, "Zn57–O72": 2.14, "Zn57–O190": 2.17, "Zn58–O63": 2.27, "Zn58–O218": 2.04, "Zn60–O79": 2.03, "Zn60–O197": 2.17, "Zn60–O213": 2.05, "O64–Hf173": 2.08, "O72–Hf168": 2.82, "O82–Hf161": 2.39, "O85–Hf161": 2.17, "O88–Hf174": 2.48, "O117–N261": 1.25, "O136–Hf143": 2.43, "O137–Hf174": 2.1, "O139–Hf174": 2.13, "Hf171–O255": 2.26, "Hf173–O214": 2.19, "Hf174–N261": 2.26, "Hf178–O242": 2.0, "N261–N262": 1.25}, "broken_bonds_angstrom": {"Ga2–O91": 3.13, "Ga5–O218": 4.04, "Ga8–O211": 2.57, "Ga15–O195": 3.38, "Ga20–O82": 3.38, "Ga21–O213": 2.6, "In23–O113": 3.37, "Ga33–O79": 4.24, "In39–O181": 2.94, "Zn42–O112": 3.53, "Zn42–O249": 3.37, "Zn43–O69": 3.07, "Zn51–O196": 3.71, "Zn51–O209": 5.29, "Zn55–O182": 3.22, "Zn57–O85": 2.81, "Zn58–O82": 3.26, "Zn60–O72": 4.45, "Zn60–O109": 4.53, "O88–Hf163": 3.4, "O89–Hf173": 3.44, "O113–Hf144": 2.95, "O117–Hf164": 3.76, "O117–Hf178": 3.66, "O137–Hf178": 3.45, "Hf159–O214": 3.01, "Hf161–O210": 3.63, "Hf172–O242": 3.77}, "atoms_with_a_hole": [{"atom": "N261", "which": "added", "place": "0.2 Å into the amorphous HfO₂ from interface 1", "bonds_angstrom": {"N262": 1.251, "O117": 1.251, "Hf174": 2.264}, "bond_angles_degrees": [77, 120, 161], "iao_charge": 0.23}, {"atom": "N262", "which": "added", "place": "1.1 Å into the amorphous InGa₃Zn₂O₈ from interface 1", "bonds_angstrom": {"N261": 1.251, "Ga33": 1.881, "Ga11": 1.916}, "bond_angles_degrees": [118, 118, 121], "iao_charge": -0.44, "N 1s binding energy from the valence edge of amorphous InGa₃Zn₂O₈, eV": {"HSE06": 397.49, "r²SCAN": 398.22, "PBEsol": 398.5}}, {"atom": "Ga11", "which": "bonded to the added N", "place": "1.9 Å into the amorphous InGa₃Zn₂O₈ from interface 1", "bonds_angstrom": {"O78": 1.805, "O191": 1.807, "N262": 1.916, "O95": 1.954}, "iao_charge": 1.04, "Ga 2p shift, eV": {"HSE06": 0.71, "r²SCAN": 0.7, "PBEsol": 0.71}, "parts_of_PBEsol's_shift_eV": {"initial_state": 0.91, "final_state": -0.2}, "change_eV": {"HSE06": 1.45, "r²SCAN": 1.38, "PBEsol": 1.34}, "parts_of_PBEsol's_change_eV": {"initial_state": 1.49, "final_state": -0.15}}, {"atom": "O104", "which": "3.6 Å from the defect's centre", "place": "2.6 Å into the amorphous InGa₃Zn₂O₈ from interface 1", "bonds_angstrom": {"Ga33": 1.885, "Ga19": 1.957, "In28": 2.137, "Zn59": 2.216}, "iao_charge": -0.84, "O 1s shift, eV": {"HSE06": 1.22, "r²SCAN": 1.19, "PBEsol": 1.16}, "parts_of_PBEsol's_shift_eV": {"initial_state": 1.26, "final_state": -0.1}, "change_eV": {"HSE06": 1.95, "r²SCAN": 1.89, "PBEsol": 1.79}, "parts_of_PBEsol's_change_eV": {"initial_state": 1.98, "final_state": -0.19}}], "near_atoms_angstrom": {"N262": [0.02, -0.29, -0.55], "N261": [0.01, -0.34, 0.7], "O117": [-0.41, 0.64, 1.36], "Ga11": [-0.82, 1.2, -1.41], "Ga33": [0.29, -1.91, -1.48], "O113": [2.47, 1.3, 0.56], "O78": [-2.53, 0.67, -1.17], "Hf174": [-0.03, -1.13, 2.82], "O191": [-0.3, 2.89, -1.08], "Zn51": [1.59, 2.8, -0.1], "O210": [-1.53, -2.11, 2.07], "O95": [-0.2, 1.26, -3.26], "O213": [1.19, -3.23, -0.71], "O209": [1.07, -1.55, -3.06], "O104": [-1.36, -2.64, -2.04], "O137": [1.5, -2.44, 2.23], "In28": [-2.99, -1.29, -1.76], "O88": [1.62, 0.59, 3.5], "Hf178": [3.13, 0.6, 2.26], "O201": [-0.8, 0.19, 4.16], "Zn59": [-0.76, -1.85, -4.02]}, "PBEsol's initial-state changes of the near atoms' lines, with no hole, eV": {"O117 1s": 2.49, "Ga11 2p": 1.49, "Ga33 2p": 0.72, "O113 1s": 0.61, "O78 1s": 0.86, "Hf174 4f": 0.61, "O191 1s": 1.44, "Zn51 2p": 0.89, "O210 1s": -0.04, "O95 1s": 1.55, "O213 1s": 0.89, "O209 1s": 0.49, "O104 1s": 1.98, "O137 1s": 0.49, "In28 3d": 0.96, "O88 1s": 1.22, "Hf178 4f": 0.07, "O201 1s": 0.42, "Zn59 2p": 1.03}}, {"charge": "0", "net_spin_moment_mu_B": 0, "place": "0.2 Å into the amorphous InGa₃Zn₂O₈ from interface 1", "new_bonds_angstrom": {"Ga3–O78": 2.04, "Ga11–N261": 1.87, "Ga11–N262": 1.99, "In23–O79": 2.14, "In28–O90": 2.16, "Ga33–O104": 1.96, "Ga33–N262": 1.9, "Zn42–O101": 2.01, "Zn51–O113": 1.91, "Zn51–O227": 1.93, "Zn51–N262": 1.95, "O64–Hf173": 2.22, "Hf143–N261": 2.06, "Hf174–N261": 1.98, "Hf174–N262": 2.39, "Hf178–O242": 2.14}, "broken_bonds_angstrom": {"Ga3–O101": 2.91, "Ga8–O211": 3.18, "Ga21–O227": 3.62, "In23–O91": 2.98, "In23–O113": 3.09, "Ga33–O79": 4.43, "Zn42–O112": 3.83, "Zn51–O196": 3.25, "Zn51–O209": 3.74, "Zn57–O193": 2.89, "O89–Hf173": 3.0, "Hf172–O242": 3.33}, "atoms_with_a_hole": [{"atom": "N261", "which": "added", "place": "0.8 Å into the amorphous HfO₂ from interface 1", "bonds_angstrom": {"Ga11": 1.87, "Hf174": 1.984, "Hf143": 2.058}, "bond_angles_degrees": [94, 111, 150], "iao_charge": -0.88, "N 1s binding energy on a scale that puts the mean O 1s line of the amorphous HfO₂ at 531 eV, eV": {"HSE06": 396.56, "r²SCAN": 396.49, "PBEsol": 396.61}}, {"atom": "N262", "which": "added", "place": "0.7 Å into the amorphous InGa₃Zn₂O₈ from interface 1", "bonds_angstrom": {"Ga33": 1.902, "Zn51": 1.954, "Ga11": 1.989, "Hf174": 2.389}, "iao_charge": -1.12, "N 1s binding energy from the valence edge of amorphous InGa₃Zn₂O₈, eV": {"HSE06": 394.24, "r²SCAN": 394.96, "PBEsol": 395.43}}, {"atom": "Ga11", "which": "bonded to the added N", "place": "1.0 Å into the amorphous InGa₃Zn₂O₈ from interface 1", "bonds_angstrom": {"O191": 1.835, "O78": 1.854, "N261": 1.87, "N262": 1.989}, "iao_charge": 0.86, "Ga 2p shift, eV": {"HSE06": -1.21, "r²SCAN": -1.13, "PBEsol": -1.0}, "parts_of_PBEsol's_shift_eV": {"initial_state": -0.56, "final_state": -0.44}, "change_eV": {"HSE06": -0.47, "r²SCAN": -0.45, "PBEsol": -0.38}, "parts_of_PBEsol's_change_eV": {"initial_state": 0.02, "final_state": -0.4}}, {"atom": "O104", "which": "4.0 Å from the defect's centre", "place": "2.6 Å into the amorphous InGa₃Zn₂O₈ from interface 1", "bonds_angstrom": {"Ga33": 1.958, "Ga19": 1.99, "In28": 2.07, "Zn59": 2.15}, "iao_charge": -0.86, "O 1s shift, eV": {"HSE06": 0.04, "r²SCAN": 0.04, "PBEsol": 0.05}, "parts_of_PBEsol's_shift_eV": {"initial_state": 0.15, "final_state": -0.1}, "change_eV": {"HSE06": 0.77, "r²SCAN": 0.73, "PBEsol": 0.68}, "parts_of_PBEsol's_change_eV": {"initial_state": 0.87, "final_state": -0.19}}], "near_atoms_angstrom": {"N262": [0.72, -0.75, -0.53], "Ga11": [-0.65, 0.67, -0.76], "Hf174": [0.01, -0.45, 1.73], "N261": [-1.3, 0.84, 0.99], "Zn51": [2.19, 0.52, -0.81], "O191": [-0.21, 2.34, -1.38], "O78": [-1.88, 0.02, -1.98], "O117": [1.6, 0.69, 2.18], "Ga33": [0.89, -2.18, -1.77], "O210": [-0.37, -2.49, 1.56], "Hf143": [-2.44, 1.19], "O113": [3.74, 0.11, 0.21], "O201": [-0.25, -0.37, 3.73], "O227": [2.51, 1.99, -2.02], "Hf161": [1.4, -3.5, 1.0], "O84": [-0.7, 3.66, 1.47], "O104": [-0.68, -3.2, -2.34], "O213": [1.74, -3.7, -0.99], "O195": [-3.57, 2.14, -0.68], "O209": [1.57, -2.1, -3.42], "O128": [-4.03, 1.43, 1.81]}, "PBEsol's initial-state changes of the near atoms' lines, with no hole, eV": {"Ga11 2p": 0.02, "Hf174 4f": -0.56, "Zn51 2p": 0.46, "O191 1s": -0.19, "O78 1s": 0.54, "O117 1s": -0.38, "Ga33 2p": 0.04, "O210 1s": -0.12, "Hf143 4f": -0.28, "O113 1s": 0.17, "O201 1s": -0.03, "O227 1s": 0.16, "Hf161 4f": -0.61, "O84 1s": -0.16, "O104 1s": 0.87, "O213 1s": 0.6, "O195 1s": -0.01, "O209 1s": -0.62, "O128 1s": -0.33}}], "agreement_of_the_functionals_on_the_changes": {"margin": 0.1, "all methods": {"on_each_atom's_sign": {"agree": 4, "disagree": 0}, "on_each_pair's_order": {"agree": 6, "disagree": 0}}, "r²SCAN against HSE06": {"on_each_atom's_sign": {"agree": 4, "disagree": 0}, "on_each_pair's_order": {"agree": 6, "disagree": 0}, "mean_difference": -0.0375, "mean_absolute_difference_as_percent_of_the_mean_size": 4.1, "mean_absolute_difference_in_changes_between_atoms_as_percent_of_their_mean_size": 3.7}, "PBEsol against HSE06": {"on_each_atom's_sign": {"agree": 4, "disagree": 0}, "on_each_pair's_order": {"agree": 6, "disagree": 0}, "mean_difference": -0.0675, "mean_absolute_difference_as_percent_of_the_mean_size": 9.7, "mean_absolute_difference_in_changes_between_atoms_as_percent_of_their_mean_size": 9.7}}, "median minutes for one hole on 32 CPUs, with each functional starting from the last one's orbitals": {"PBEsol": 8.3, "r²SCAN": 7.8, "HSE06": 91.3}, "run_times": ["single points of the ground state in VASP, in PBEsol, then r²SCAN, then HSE06, 3 runs (259 to 260 atoms): 7,679 to 11,732 s each on 32 vCPUs (AMD EPYC).", "single points with a core hole in VASP, in PBEsol, then r²SCAN, then HSE06, 19 runs (259 to 260 atoms): 4,574 to 15,869 s each on 32 vCPUs (AMD EPYC, Intel Xeon).", "single points with a core hole in VASP, in PBEsol, then r²SCAN (259 atoms): 2,019 s on 32 vCPUs (Intel Xeon).", "single points with a core hole and no empty bands in VASP, from PBEsol's ground state, in PBEsol, then r²SCAN (259 atoms): 1,305 s on 32 vCPUs (AMD EPYC)."]}